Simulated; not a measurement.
{"formula": "RbMnICl6", "space_group": "Cm", "property": "relaxed structure and formation energy", "method": {"name": "r²SCAN+U+rVV10 (U = 1.7 eV on Mn)", "program": "dft", "known_error": "On oxides and halides with a U in our tests, it missed measured formation enthalpies by 0.03 eV per atom and volumes by 2% on average. Its competing phases and elements may have used any of our builds. Put on one zero, their energies agreed within 0.13 meV per atom in nine of ten, but about one magnetic run in fifty ended in another state."}, "notes": ["A learned potential took the relaxation's first steps, and DFT finished it. No distortion of lower symmetry was looked for, except any that an order of spins or orbitals brings, so the crystal may be unstable against one.", "The values with spin–orbit coupling rest on a further run, with no atom moved and the spins started along c. All the others leave it out.", "The hull is built from a list of measured and predicted phases of these elements, in the same method. Most of those were relaxed by a learned potential and then loosely by DFT, which in a few left the potential's cell as it was.", "The energies of the metals with a U, and of O₂, F₂ and Cl₂, each have a shift that is fitted to measured formation enthalpies.", "A label such as Cl1 counts that element's sites, in the structure's order.", "The formation energy is relative to bcc Rb, Mn's fitted energy, solid I₂ and Cl₂'s fitted energy.", "Our list of phases has no other structure of this formula, so none was compared.", "In our tests on five chlorides and bromides, the gap in r²SCAN with a U was up to 1.5 eV too narrow.", "With spin–orbit coupling a gap in r²SCAN+U+rVV10 is usually too narrow, so it needn't be nearer the real one than the gap without.", "r²SCAN+U+rVV10 can choose the wrong magnetic order, or give one to a crystal that really has none."], "caution": "Some of these results are doubtful; see the notes after them.", "values": {"formation_energy_eV_per_atom": -1.079, "energy_above_hull_meV_per_atom": 129, "band_gap_eV": 0.53, "gap_is_direct": false, "least_direct_gap_eV": 0.62, "density_g_per_cm3": 3.03, "volume_Å3_per_atom": 29.27, "magnetic_order": "ferromagnetic", "kind_of_order_is_decided_in_this_method": true, "net_moment_μB_per_formula_unit": 3.0, "formation_energy_with_spin_orbit_eV_per_atom": -1.083, "band_gap_with_spin_orbit_eV": 0.43, "dimensions_of_bonding": 3, "is_polar": true, "nearest_neighbours_Å": {"Mn–Cl": 2.26, "I–Cl": 2.54, "Rb–Cl": 3.36}, "neighbours": {"Rb": "7 Cl at 3.36 to 3.48 Å and 2 I at 3.93 Å", "Mn": "6 Cl (2 at 2.26, 2 at 2.28 and 2 at 2.37 Å) [MnCl₆ octahedron]", "I": "2 Cl at 2.54 and 2.56 Å (180° apart) and 2 Rb at 3.93 Å", "Cl1": "1 Mn at 2.37 Å and 1 I at 2.54 Å (Mn–Cl–I 111°)", "Cl2": "1 Mn at 2.37 Å, 1 I at 2.56 Å (Mn–Cl–I 112°) and 1 Rb at 3.47 Å", "Cl3": "1 Mn at 2.28 Å and 2 Rb at 3.45 and 3.48 Å", "Cl4": "1 Mn at 2.26 Å and 1 Rb at 3.36 Å"}, "lowest_mixture_of_other_formulas": [{"formula": "RbICl4", "space_group": "C2/c", "share_of_atoms": 0.667, "formation_energy_eV_per_atom": -0.995, "structure_is_from": "Alexandria"}, {"formula": "MnCl2", "space_group": "R-3m", "share_of_atoms": 0.333, "formation_energy_eV_per_atom": -1.635, "structure_is_from": "the Materials Project"}], "energy_above_that_mixture_meV_per_atom": 129}, "structure": {"cell": {"a": 10.636, "b": 7.675, "c": 8.126, "beta": 127.4}, "sites": [["Rb", "2a", 0, 0, 0], ["Mn", "2a", 0.4912, 0, 0.5994], ["I", "2a", 0.4913, 0, 0.0981], ["Cl", "2a", 0.3275, 0, 0.7056], ["Cl", "2a", 0.655, 0, 0.4936], ["Cl", "4b", 0.1508, 0.2924, 0.8389], ["Cl", "4b", 0.3368, 0.2091, 0.3655]], "relaxed_in": "r²SCAN+U+rVV10 (U = 1.7 eV on Mn)", "before_relaxation": {"source": "a calculated one from the Alexandria database", "space_group": "P1", "cell": {"a": 6.862, "b": 6.969, "c": 7.673, "alpha": 109.94, "beta": 109.12, "gamma": 102.14}, "sites": [["Rb", "1a", 0, 0, 0], ["Mn", "1a", 0.4566, 0.1855, 0.6685], ["I", "1a", 0.4599, 0.6826, 0.1703], ["Cl", "1a", 0.1319, 0.9184, 0.4313], ["Cl", "1a", 0.2511, 0.3752, 0.8033], ["Cl", "1a", 0.4417, 0.3537, 0.4628], ["Cl", "1a", 0.4706, 0.0173, 0.8793], ["Cl", "1a", 0.665, 0.998, 0.5348], ["Cl", "1a", 0.7867, 0.4473, 0.911]]}}, "notes_on_the_results": {"notes": ["The crystal's relaxation moved far from the starting structure.", "The crystal's relaxation began in space group P1 with 9 atoms in the primitive cell, and ended within 0.03 Å of the higher symmetry of space group Cm.", "Occupations of the d shells' natural orbitals, out of 1 for each spin, with U = 1.7 eV on Mn: Mn, majority 1.00 × 2, 0.99, 0.68, 0.65 and minority 0.33, 0.26, 0.10, 0.09 × 2.", "The band gap is indirect, from the zone-boundary point k = (0, 0, 0.5) to the zone-boundary point k = (1, 0, 0). Both edges of the gap belong to the majority spin. The least direct gap within one spin lies at the zone-boundary point k = (1, 0, 0). Here k is in the reciprocal axes of the conventional cell."]}, "run_times": {"relaxation_and_ground_state": ["The learned potential PET-OMat, first guess at the structure, which DFT may not use (9 atoms): 8 s on 4 vCPUs (AMD EPYC).", "r²SCAN+U+rVV10 single point (9 atoms, 36 k-points, spin-polarised): 38 s on 4 vCPUs (Intel Xeon).", "r²SCAN+U+rVV10 single point, 16 runs (spin-polarised): from 15 s (9 atoms, 96 k-points, light settings) to 2.5 min (36 atoms, 60 k-points) on 16 vCPUs (Intel Xeon), summing to 8.8 min.", "r²SCAN+U+rVV10 relaxation, 8 runs (spin-polarised): from 23 s (9 atoms, 175 k-points, 2 steps) to 2.4 min (36 atoms, 20 k-points, 7 steps) on 16 vCPUs (Intel Xeon), summing to 8.7 min.", "r²SCAN+U+rVV10 single point with band energies, 4 runs (9 atoms, spin-polarised): from 23 s (48 k-points, bands at 18 k-points) to 89 s (240 k-points, bands at 261 k-points) on 16 vCPUs (Intel Xeon), summing to 3.2 min.", "r²SCAN+U+rVV10+SOC single point with band energies, 2 runs (9 atoms, 48 k-points): 32 s (with a search for the band edges over many further k-points) and 56 s (bands at 18 k-points) on 16 vCPUs (Intel Xeon).", "Together these used 6.0 vCPU-hours."]}}